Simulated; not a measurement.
{"formula": "CoIrAsO6", "space_group": "P-31c", "property": "plasma frequency and Fermi velocity", "method": {"name": "r²SCAN+U (U = 2.3 eV on Co)", "program": "The DFT code and BoltzTraP2 26.3.1", "known_error": "In our tests on 28 metals, its plasma frequencies missed the measured ones by 13% in the median and were mostly too high, most of all in the magnets Fe and FeSn, at 1.7 and 2.6 times the measured."}, "notes": ["BoltzTraP2 interpolated the bands from 2340 irreducible k-points. The sums over the Fermi surface are at 300 K, without spin–orbit coupling. The plasma frequency is Drude's, unscreened. All electrons are taken to have one mean free path λ, which isn't calculated. Correlations that make electrons heavier are left out.", "These figures depend on the U, and this method can leave a real Mott insulator metallic.", "These are the figures of the magnetic order that is given, and can change much with that order.", "The remaining notes are on the crystal's structure and ground state.", "The magnetic orders were compared without spin–orbit coupling, which is strong on Ir, and can change which is lowest.", "r²SCAN+U can choose the wrong magnetic order, or give one to a crystal that really has none."], "caution": "Some of these results are doubtful; see the notes after them.", "values": {"plasma_frequency_eV": 1.16, "rms_fermi_velocity_1e5_m_per_s": 2.1, "resistivity_times_mean_free_path_1e-16_ohm_m2": 82.6, "lowest_plasma_frequency_eV": 0.47, "highest_plasma_frequency_eV": 1.39, "resistivity_times_mean_free_path_along_best_axis_1e-16_ohm_m2": 59.5, "resistivity_times_mean_free_path_along_worst_axis_1e-16_ohm_m2": 368, "spin_polarisation_of_current_percent": 100}, "structure": {"cell": {"a": 4.98, "c": 8.719}, "sites": [["Co", "2b", 0, 0, 0], ["Ir", "2c", "1/3", "2/3", 0.25], ["As", "2d", "2/3", "1/3", 0.25], ["O", "12i", 0.0165, 0.3623, 0.6344]], "relaxed_in": "r²SCAN+U (U = 2.3 eV on Co)", "starting_structure": "a calculated one from the Alexandria database"}, "ground_state": {"method": "r²SCAN+U", "program": "dft", "energy_above_hull_meV_per_atom": 61, "magnetic_order": "ferrimagnetic", "kind_of_order_is_decided_in_this_method": false}, "notes_on_the_results": {"notes": ["The plasma frequency is 1.39 eV in the ab plane and 0.47 along c, with a root mean square of 1.16.", "The resistivity times λ is 59.5 × 10⁻¹⁶ Ω m² in the ab plane and 368 along c, with a harmonic mean of 82.6.", "The mean plasma frequency is 1.16 eV for the majority spin and 0.00 eV for the minority spin, which add in squares. In these sums the two spins have 0.12 and 0.00 states per eV and atom. With one relaxation time, the current's spin polarisation is 100%, in favour of the majority spin.", "In this method it has few carriers, whose number rests on a slight overlap of the bands, so these figures are only rough.", "The remaining notes are on the crystal's structure and ground state.", "The magnetic order is undecided, since the lowest states are too close to rank with confidence.", "The Co and Ir ions lie on a symmetry axis and, by a rough count from the net moment, may have their d level partly filled, and no run started from a Jahn–Teller distortion that alternates from ion to ion. So r²SCAN+U could have missed a gap that needs such a distortion, or an order of the orbitals or charges.", "The crystal comes out as a metal with its U, which suits insulators: a U favours moments, and an order of charges or orbitals that would open a gap can be missed."]}, "run_times": {"this_property": ["r²SCAN+U single point with band energies, 14 runs (18 atoms, 600 k-points, spin-polarised): from 20 s (bands at 72 k-points) to 47 s (bands at 468 k-points) on 16 vCPUs (AMD EPYC), summing to 9.1 min.", "BoltzTraP2, band interpolation and Boltzmann transport, 5 runs (18 atoms): from 5 s (8 bands, 72 irreducible k-points) to 45 s (9 bands, 2,340 irreducible k-points) on 4 vCPUs (AMD EPYC), summing to 70 s.", "Together these used 2.5 vCPU-hours."]}}